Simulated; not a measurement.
{"series": "Exchange of Me in Pt(MeCp)Me3 with a co-reactant, in the gas", "what_changes": "the co-reactant", "about": "These values are gathered from the members' own records, and the series may have further members that aren't given here. A pair of members is compared in the methods that have both. The methods disagree on it if two put it in opposite orders, each by more than any stated margin, and it's otherwise too close to tell if one is within that margin. Signs are counted likewise. A percentage is null where the mean size is within the margin. Agreement between methods doesn't show that they're right.", "quantities": [{"quantity": "the reaction's enthalpy at 298 K, in kJ/mol", "methods_and_checks": ["Single points, in Gaussian bases, on PBE0-D3(BJ) structures, with shared vibrational and spin–orbit terms. CCSD(T) is in a triple-zeta basis, with MP2's correction to quadruple zeta. A member may never have been made. The check that follows covers only the members that are marked as within it. On 30 measured exchange enthalpies (nearly all the mean, per ligand, of replacing all of a centre's halides, methyls or hydrides with HF or water), ωB97M-V is off by a mean of 5 kJ/mol (11%), and passes the marks that were set beforehand."], "members": [{"member": "H2, which leaves H on the centre and gives H–Me", "ωB97M-V": -73.3, "PBE0-D3(BJ)": -74.1, "r²SCAN-D4": -70.1, "ωB97M(2)": -67.8, "CCSD(T)": -66.7}, {"member": "SiH4, which leaves H on the centre and gives SiH3–Me", "ωB97M-V": -56.6, "PBE0-D3(BJ)": -57.0, "r²SCAN-D4": -54.8, "ωB97M(2)": -49.5, "CCSD(T)": -49.0}, {"member": "HF, which leaves F on the centre and gives H–Me", "ωB97M-V": 4.6, "PBE0-D3(BJ)": 7.1, "r²SCAN-D4": -13.2, "ωB97M(2)": 8.3, "CCSD(T)": 16.9}, {"member": "NH3, which leaves NH2 on the centre and gives H–Me", "ωB97M-V": 23.1, "PBE0-D3(BJ)": 19.6, "r²SCAN-D4": 11.6, "ωB97M(2)": 20.8, "CCSD(T)": 21.8}, {"member": "H2O, which leaves OH on the centre and gives H–Me", "ωB97M-V": 31.1, "PBE0-D3(BJ)": 30.4, "r²SCAN-D4": 14.8, "ωB97M(2)": 29.4, "CCSD(T)": 34.4}], "agreement": {"margin": 4.0, "all methods": {"on_each_member's_sign": {"agree": 4, "disagree": 1}, "on_each_pair's_order": {"agree": 9, "disagree": 0, "too_close_to_tell": 1}}, "PBE0-D3(BJ) against ωB97M-V": {"on_each_member's_sign": {"agree": 5, "disagree": 0}, "on_each_pair's_order": {"agree": 10, "disagree": 0}, "mean_difference": -0.58, "mean_absolute_difference_as_percent_of_the_mean_size": 4.2, "mean_absolute_difference_in_changes_between_members_as_percent_of_their_mean_size": 4.3}, "r²SCAN-D4 against ωB97M-V": {"on_each_member's_sign": {"agree": 4, "disagree": 1}, "on_each_pair's_order": {"agree": 9, "disagree": 0, "too_close_to_tell": 1}, "mean_difference": -8.12, "mean_absolute_difference_as_percent_of_the_mean_size": 26.8, "mean_absolute_difference_in_changes_between_members_as_percent_of_their_mean_size": 20.8}, "ωB97M(2) against ωB97M-V": {"on_each_member's_sign": {"agree": 5, "disagree": 0}, "on_each_pair's_order": {"agree": 10, "disagree": 0}, "mean_difference": 2.46, "mean_absolute_difference_as_percent_of_the_mean_size": 10.8, "mean_absolute_difference_in_changes_between_members_as_percent_of_their_mean_size": 9.0}, "CCSD(T) against ωB97M-V": {"on_each_member's_sign": {"agree": 5, "disagree": 0}, "on_each_pair's_order": {"agree": 10, "disagree": 0}, "mean_difference": 5.7, "mean_absolute_difference_as_percent_of_the_mean_size": 16.5, "mean_absolute_difference_in_changes_between_members_as_percent_of_their_mean_size": 10.9}}}, {"quantity": "the saddle point's enthalpy over the separate reactants at 298 K, in kJ/mol", "methods_and_checks": ["Single points, in Gaussian bases, on PBE0-D3(BJ) structures, with shared vibrational and spin–orbit terms. CCSD(T) is in a triple-zeta basis, with MP2's correction to quadruple zeta. A member may never have been made. The check that follows covers only the members that are marked as within it. A check on 9 measured activation energies (of β-hydride elimination from alkyls of B, Al and Ga, and of the decay of SiH4, Si2H6 and GeH4) missed its marks, as only 5 gave a saddle in PBE0. With ωB97M-V added for such saddles, 9 of the same cases give one, and ωB97M-V is off by a mean of 10 kJ/mol (6.3%), and most on Si2H6, whose saddle lies under its products. Its changes between like molecules are 83% off, and too few are clear for a verdict. Any complex of the two reactants isn't calculated here. Where a Lewis acid meets a base such as NH3 or H2O, the barrier from their complex can be higher by 100 kJ/mol or more."], "members": [{"member": "H2, which leaves H on the centre and gives H–Me", "note": "Oxidative addition followed by reductive elimination, a common path on a centre with d electrons to spare, wasn't searched.", "ωB97M-V": 187.7, "PBE0-D3(BJ)": 160.2, "r²SCAN-D4": 151.9, "ωB97M(2)": 192.8, "CCSD(T)": 186.2}, {"member": "SiH4, which leaves H on the centre and gives SiH3–Me", "note": "Oxidative addition followed by reductive elimination, a common path on a centre with d electrons to spare, wasn't searched.", "ωB97M-V": 172.9, "PBE0-D3(BJ)": 148.7, "r²SCAN-D4": 140.7, "ωB97M(2)": 181.9, "CCSD(T)": 173.2}, {"member": "HF, which leaves F on the centre and gives H–Me", "ωB97M-V": 151.4, "PBE0-D3(BJ)": 137.8, "r²SCAN-D4": 110.2, "ωB97M(2)": 158.1, "CCSD(T)": 158.6}, {"member": "NH3, which leaves NH2 on the centre and gives H–Me", "ωB97M-V": 206.8, "PBE0-D3(BJ)": 183.4, "r²SCAN-D4": 168.6, "ωB97M(2)": 209.8, "CCSD(T)": 202.2}, {"member": "H2O, which leaves OH on the centre and gives H–Me", "ωB97M-V": 184.9, "PBE0-D3(BJ)": 165.5, "r²SCAN-D4": 142.1, "ωB97M(2)": 188.2, "CCSD(T)": 183.7}], "agreement": {"margin": 4.0, "all methods": {"on_each_member's_sign": {"agree": 5, "disagree": 0}, "on_each_pair's_order": {"agree": 8, "disagree": 1, "too_close_to_tell": 1}}, "PBE0-D3(BJ) against ωB97M-V": {"on_each_member's_sign": {"agree": 5, "disagree": 0}, "on_each_pair's_order": {"agree": 9, "disagree": 0, "too_close_to_tell": 1}, "mean_difference": -21.6, "mean_absolute_difference_as_percent_of_the_mean_size": 12.0, "mean_absolute_difference_in_changes_between_members_as_percent_of_their_mean_size": 26.0}, "r²SCAN-D4 against ωB97M-V": {"on_each_member's_sign": {"agree": 5, "disagree": 0}, "on_each_pair's_order": {"agree": 8, "disagree": 0, "too_close_to_tell": 2}, "mean_difference": -38.0, "mean_absolute_difference_as_percent_of_the_mean_size": 21.0, "mean_absolute_difference_in_changes_between_members_as_percent_of_their_mean_size": 21.2}, "ωB97M(2) against ωB97M-V": {"on_each_member's_sign": {"agree": 5, "disagree": 0}, "on_each_pair's_order": {"agree": 9, "disagree": 0, "too_close_to_tell": 1}, "mean_difference": 5.42, "mean_absolute_difference_as_percent_of_the_mean_size": 3.0, "mean_absolute_difference_in_changes_between_members_as_percent_of_their_mean_size": 12.3}, "CCSD(T) against ωB97M-V": {"on_each_member's_sign": {"agree": 5, "disagree": 0}, "on_each_pair's_order": {"agree": 9, "disagree": 0, "too_close_to_tell": 1}, "mean_difference": 0.04, "mean_absolute_difference_as_percent_of_the_mean_size": 1.6, "mean_absolute_difference_in_changes_between_members_as_percent_of_their_mean_size": 20.2}}}]}